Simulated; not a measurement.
{"series": "Ca on Sb's site in different crystals", "what_changes": "the host, in order of its band gap", "about": "These values are gathered from the members' own records, and the series may have further members that aren't given here. A pair of members is compared in the methods that have both. The methods disagree on it if two put it in opposite orders, each by more than any stated margin, and it's otherwise too close to tell if one is within that margin. Signs are counted likewise. A percentage is null where the mean size is within the margin. Agreement between methods doesn't show that they're right.", "quantities": [{"quantity": "the donor level, at which it stops being positive, in eV below the conduction-band bottom", "methods_and_checks": ["Each member is one guest atom in a supercell at one k-point, corrected for the cell's size, and usually by a larger cell in r²SCAN, which in narrow gaps has four. With VASP its structures were searched for in PBEsol and relaxed in r²SCAN, with rVV10 where that is named. The hybrids HSE06 and DD-RSH-CAM, in our DFT code, start mainly from those and from each other's, and r²SCAN's levels are set against HSE06's band edges, so the three aren't independent. Spin–orbit coupling is left out. Where an element has several sites, members may be on different ones. A value that isn't settled is left out, and the members' own records have further doubts. On 104 measured levels r²SCAN was 14% of the gap off on average, which passed our mark. It missed on 3d metals on a site and in Ge. On 105 measured levels HSE06 was 13% of the gap off on average, which passed our mark. It missed on 3d metals on a site, on interstitials and in Ge. On 98 measured levels DD-RSH-CAM was 16% of the gap off on average, which passed our mark. It missed on 3d metals on a site, on interstitials, in Ge, on single acceptors, on interstitial hydrogen and on 3d metals. The tests of the method as it's run here weren't blind: the calculation, and our rules for which values count, were refined after results on those cases had been seen, though nothing was fitted to them. In earlier blind tests against measurement, all three passed our mark on hydrogen and missed it on single donors, and r²SCAN passed it on 3d metals and missed it on single acceptors. A level in the gap is never negative, so the tally of signs says nothing here."], "members": [{"member": "Sb2Te3 (R-3m)", "note": "None was found in each method."}, {"member": "BiSbTe3 (P2/m)", "note": "None was found in each method."}, {"member": "Sb2Se3 (Pnma)", "note": "It is (+1/−1) in each method.", "r²SCAN+rVV10": 1.1, "HSE06": 1.05, "DD-RSH-CAM": 1.02}, {"member": "Sb2S3 (Pnma)", "note": "It is (+1/−1) in each method.", "r²SCAN+rVV10": 1.34, "HSE06": 1.3, "DD-RSH-CAM": 1.28}], "agreement": {"margin": 0.05, "all methods": {"on_each_member's_sign": {"agree": 2, "disagree": 0}, "on_each_pair's_order": {"agree": 1, "disagree": 0}}, "HSE06 against r²SCAN+rVV10": {"on_each_member's_sign": {"agree": 2, "disagree": 0}, "on_each_pair's_order": {"agree": 1, "disagree": 0}, "mean_difference": -0.045, "mean_absolute_difference_as_percent_of_the_mean_size": 3.7, "mean_absolute_difference_in_changes_between_members_as_percent_of_their_mean_size": 4.2}, "DD-RSH-CAM against r²SCAN+rVV10": {"on_each_member's_sign": {"agree": 2, "disagree": 0}, "on_each_pair's_order": {"agree": 1, "disagree": 0}, "mean_difference": -0.07, "mean_absolute_difference_as_percent_of_the_mean_size": 5.7, "mean_absolute_difference_in_changes_between_members_as_percent_of_their_mean_size": 8.3}}}, {"quantity": "the acceptor level, at which it turns negative, in eV above the valence-band top", "methods_and_checks": ["Each member is one guest atom in a supercell at one k-point, corrected for the cell's size, and usually by a larger cell in r²SCAN, which in narrow gaps has four. With VASP its structures were searched for in PBEsol and relaxed in r²SCAN, with rVV10 where that is named. The hybrids HSE06 and DD-RSH-CAM, in our DFT code, start mainly from those and from each other's, and r²SCAN's levels are set against HSE06's band edges, so the three aren't independent. Spin–orbit coupling is left out. Where an element has several sites, members may be on different ones. A value that isn't settled is left out, and the members' own records have further doubts. On 104 measured levels r²SCAN was 14% of the gap off on average, which passed our mark. It missed on 3d metals on a site and in Ge. On 105 measured levels HSE06 was 13% of the gap off on average, which passed our mark. It missed on 3d metals on a site, on interstitials and in Ge. On 98 measured levels DD-RSH-CAM was 16% of the gap off on average, which passed our mark. It missed on 3d metals on a site, on interstitials, in Ge, on single acceptors, on interstitial hydrogen and on 3d metals. The tests of the method as it's run here weren't blind: the calculation, and our rules for which values count, were refined after results on those cases had been seen, though nothing was fitted to them. In earlier blind tests against measurement, all three passed our mark on hydrogen and missed it on single donors, and r²SCAN passed it on 3d metals and missed it on single acceptors. A level in the gap is never negative, so the tally of signs says nothing here."], "members": [{"member": "Sb2Te3 (R-3m)", "note": "A hydrogen-like model gives it in each method.", "r²SCAN+rVV10": 0.0, "HSE06": 0.0, "DD-RSH-CAM": 0.0}, {"member": "BiSbTe3 (P2/m)", "note": "A hydrogen-like model gives it in each method.", "r²SCAN+rVV10": 0.0, "HSE06": 0.0, "DD-RSH-CAM": 0.0}, {"member": "Sb2Se3 (Pnma)", "note": "It is (+1/−1) in each method.", "r²SCAN+rVV10": 0.32, "HSE06": 0.39, "DD-RSH-CAM": 0.35}, {"member": "Sb2S3 (Pnma)", "note": "It is (+1/−1) in each method.", "r²SCAN+rVV10": 0.48, "HSE06": 0.54, "DD-RSH-CAM": 0.53}], "agreement": {"margin": 0.05, "all methods": {"on_each_member's_sign": {"agree": 2, "disagree": 0, "too_close_to_tell": 2}, "on_each_pair's_order": {"agree": 5, "disagree": 0, "too_close_to_tell": 1}}, "HSE06 against r²SCAN+rVV10": {"on_each_member's_sign": {"agree": 2, "disagree": 0, "too_close_to_tell": 2}, "on_each_pair's_order": {"agree": 5, "disagree": 0, "too_close_to_tell": 1}, "mean_difference": 0.0325, "mean_absolute_difference_as_percent_of_the_mean_size": 16.3, "mean_absolute_difference_in_changes_between_members_as_percent_of_their_mean_size": 15.3}, "DD-RSH-CAM against r²SCAN+rVV10": {"on_each_member's_sign": {"agree": 2, "disagree": 0, "too_close_to_tell": 2}, "on_each_pair's_order": {"agree": 5, "disagree": 0, "too_close_to_tell": 1}, "mean_difference": 0.02, "mean_absolute_difference_as_percent_of_the_mean_size": 10.0, "mean_absolute_difference_in_changes_between_members_as_percent_of_their_mean_size": 10.2}}}, {"quantity": "formation energy from the elements at 0 K, with the Fermi level in mid-gap, in eV", "methods_and_checks": ["The guest comes from its element at 0 K, and any atom that it replaces returns to its own, so no compound limits their chemical potentials. The Fermi level is in the middle of HSE06's gap, and each method has its own lowest charge there. The elements have r²SCAN's structures and magnetic orders in each method, but for weak moments and moves worth under 0.05 eV, and any change that r²SCAN found in a larger supercell is added in each. Unless it's noted otherwise, the r²SCAN and rev-vdW-DF2 values are VASP's, shifted by our DFT code's difference from it on single points in r²SCAN. The HSE06 value comes from the same code and supercells as its levels, with no dispersion forces. The rev-vdW-DF2 value comes from single points in VASP on r²SCAN's structures and spins, at each charge within 0.5 eV of the lowest in r²SCAN. HSE06's and rev-vdW-DF2's formation energies haven't been checked against measurements."], "members": [{"member": "Sb2Te3 (R-3m)", "r²SCAN+rVV10": -3.35, "HSE06": -3.29, "rev-vdW-DF2": -2.94}, {"member": "BiSbTe3 (P2/m)", "r²SCAN+rVV10": -3.26, "HSE06": -3.19, "rev-vdW-DF2": -2.83}, {"member": "Sb2Se3 (Pnma)", "r²SCAN+rVV10": -3.71, "HSE06": -3.51, "rev-vdW-DF2": -3.29}, {"member": "Sb2S3 (Pnma)", "r²SCAN+rVV10": -4.06, "HSE06": -3.88, "rev-vdW-DF2": -3.7}], "agreement": {"margin": 0.1, "all methods": {"on_each_member's_sign": {"agree": 4, "disagree": 0}, "on_each_pair's_order": {"agree": 5, "disagree": 0, "too_close_to_tell": 1}}, "HSE06 against r²SCAN+rVV10": {"on_each_member's_sign": {"agree": 4, "disagree": 0}, "on_each_pair's_order": {"agree": 5, "disagree": 0, "too_close_to_tell": 1}, "mean_difference": 0.127, "mean_absolute_difference_as_percent_of_the_mean_size": 3.5, "mean_absolute_difference_in_changes_between_members_as_percent_of_their_mean_size": 19.2}, "rev-vdW-DF2 against r²SCAN+rVV10": {"on_each_member's_sign": {"agree": 4, "disagree": 0}, "on_each_pair's_order": {"agree": 5, "disagree": 0, "too_close_to_tell": 1}, "mean_difference": 0.405, "mean_absolute_difference_as_percent_of_the_mean_size": 11.3, "mean_absolute_difference_in_changes_between_members_as_percent_of_their_mean_size": 8.0}}}]}